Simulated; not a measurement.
{"formula": "Na2MnSiO4", "space_group": "Pc", "property": "orbital make-up of the electronic states", "method": {"name": "r²SCAN+U (U = 1.7 eV on Mn), with Löwdin's projections of the states", "program": "our DFT code", "known_error": "In our tests on eleven compounds of Cr to Ni, VASP's U, which acts on other orbitals than our DFT code's, gave the d states 1 to 9 points more of the valence edge, in one made the lowest empty state another band's, and moved the d states' centre up by up to 0.4 eV and the anion's p down by up to 0.6 in the five where those were compared, while another choice of orbitals often changes a share by 10 to 60% of itself."}, "notes": ["Our DFT code projects the states on free atoms' orbitals, made orthogonal by Löwdin's method, and our own script averages over energy, so counts and shares are approximate.", "A shell's centre is the mean energy of the middle 80% of its filled states, over all its element's atoms, and its marks are the means around their 10% and 90% points. Its count includes its share of the bonds, so a formally empty shell has one too.", "What a shell has below the lowest energy that is counted, as in the 2s bands of N, O and F, is left out, so its count can be short.", "Energies are from the valence-band top, and states are counted down to −12 eV. A shell may have gaps between its marks, so its centre is a mean and needn't be a level. Weight in a distant band can pull a mark far out, and the centre too.", "The U lowers the filled states of the shell that it acts on and raises the empty ones, so these figures depend on its size.", "The shares of the highest filled and the lowest empty state are means over any states that are degenerate with them. Those within 0.3 eV can differ, since a flatter band nearby can outweigh that state.", "The remaining notes are on the crystal's structure and ground state.", "In our tests on oxides of divalent Mn or Ni, the gap in r²SCAN with a U was mostly too narrow, by up to 1.8 eV.", "r²SCAN+U can choose the wrong magnetic order, or give one to a crystal that really has none."], "caution": "Some of these results are doubtful; see the notes after them.", "structure": {"cell": {"a": 5.327, "b": 5.636, "c": 8.753, "beta": 127.24}, "sites": [["Na", "2a", 0, 0.1642, 0], ["Na", "2a", 0.2517, 0.3187, 0.7554], ["Mn", "2a", 0.7369, 0.3181, 0.2472], ["Si", "2a", 0.4858, 0.1843, 0.5016], ["O", "2a", 0.1601, 0.2036, 0.4811], ["O", "2a", 0.4206, 0.2959, 0.3075], ["O", "2a", 0.5884, 0.0953, 0.0224], ["O", "2a", 0.7641, 0.3312, 0.6946]], "relaxed_in": "r²SCAN+U (U = 1.7 eV on Mn)", "starting_structure": "a calculated one from the Open Quantum Materials Database"}, "values": {"filled_shells": {"Mn 3d": {"electrons_per_atom": 5.2, "centre_eV": -1.81, "lower_mark_eV": -4.4, "upper_mark_eV": -0.1}, "Si 3p": {"electrons_per_atom": 0.9, "centre_eV": -4.53, "lower_mark_eV": -5.1, "upper_mark_eV": -2.5}, "O 2p": {"electrons_per_atom": 5.3, "centre_eV": -3.05, "lower_mark_eV": -5.4, "upper_mark_eV": -1.0}}, "shares_within_0.3_eV_of_the_valence_band_top_percent": {"Mn 3d": 49, "O 2p": 47, "Si 3p": 1, "the rest": 3}, "shares_within_0.3_eV_of_the_conduction_band_bottom_percent": {"O 2p": 3, "the rest": 96}, "shares_of_the_highest_filled_state_percent": {"O 2p": 51, "Mn 3d": 46, "the rest": 3}, "shares_of_the_lowest_empty_state_percent": {"O 2p": 1, "the rest": 99}}, "ground_state": {"method": "r²SCAN+U", "program": "our DFT code", "energy_above_hull_meV_per_atom": 0, "magnetic_order": "antiferromagnetic"}, "notes_on_the_results": {"notes": ["The rest of the states lies in shells that aren't named, such as most elements' outer s, or in no orbital, as between the atoms. At the conduction-band bottom it is so large that the named shells are a poor description. Most metals' empty p shells aren't projected on, so their neighbours' counts and shares take in part of that weight."]}, "run_times": {"this_property": ["Our DFT code, r²SCAN+U single point with density of states (32 atoms, 4×4×4 k-mesh, 8×8×8 k-mesh for the density of states, spin-polarised): 4.7 min on 16 vCPUs (AMD EPYC)."]}}